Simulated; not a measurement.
{"formula": "Ca4MgZn", "space_group": "F-43m", "property": "electric field gradients and quadrupole couplings", "method": {"name": "r²SCAN", "program": "dft", "known_error": "These runs use the DFT code's usual PAW data, as the ground state did."}, "notes": ["The gradients are for atoms at rest. Vzz is the tensor's principal value of largest size. A coupling is the size of eQVzz/h, for the isotope's tabulated quadrupole moment Q (Stone, IAEA, INDC(NDS)-0833, 2021). A site's number counts its element's sites in the structure's order.", "The gradients are those of the magnetic state, whose order, uneven filling of the orbitals or slight distortion can give a site a gradient or an asymmetry that the structure's symmetry forbids. Where it makes a site's atoms differ, the largest is given. An NQR line leaves out the hyperfine field of that order, which would split it."], "caution": "Some of these results are doubtful; see the notes after them.", "structure": {"cell": {"a": 14.736}, "sites": [["Ca", "16e", 0.1011, 0.1011, 0.1011], ["Ca", "24f", 0.3087, 0, 0], ["Ca", "24g", 0.5551, 0.25, 0.25], ["Mg", "16e", 0.3271, 0.3271, 0.3271], ["Zn", "16e", 0.8926, 0.8926, 0.8926]], "relaxed_in": "r²SCAN", "starting_structure": "a guess, made by putting other elements into another crystal's structure, and relaxing or resizing it with learned potentials"}, "values": {"sites": {"Ca1": {"Vzz_1e21_V_per_m2": -0.64, "asymmetry": 0.0, "isotope": "43Ca", "quadrupole_coupling_size_MHz": 0.631, "highest_NQR_line_MHz": 0.135}, "Ca2": {"Vzz_1e21_V_per_m2": 0.44, "asymmetry": 1.0, "isotope": "43Ca", "quadrupole_coupling_size_MHz": 0.432, "highest_NQR_line_MHz": 0.083}, "Ca3": {"Vzz_1e21_V_per_m2": -1.81, "asymmetry": 0.41, "isotope": "43Ca", "quadrupole_coupling_size_MHz": 1.79, "highest_NQR_line_MHz": 0.377}, "Mg": {"Vzz_1e21_V_per_m2": -0.4, "asymmetry": 0.0, "isotope": "25Mg", "quadrupole_coupling_size_MHz": 1.92, "highest_NQR_line_MHz": 0.575}, "Zn": {"Vzz_1e21_V_per_m2": 4.53, "asymmetry": 0.0, "Vzz_axis": "along ⟨111⟩", "isotope": "67Zn", "quadrupole_coupling_size_MHz": 13.4, "highest_NQR_line_MHz": 4.01}}}, "ground_state": {"method": "r²SCAN", "program": "dft", "energy_above_hull_meV_per_atom": null, "magnetic_order": "ferromagnetic"}, "notes_on_the_results": {"notes": ["Among the atoms of Zn, Vzz lies along 4 different directions.", "At Ca1, Ca2, Ca3 and Mg, a coarser mesh of k-points may change the gradient by up to a quarter, or by 0.04 × 10²¹ V/m² where it is small.", "Where the asymmetry is near 1, Vzz's sign and axis say little.", "The remaining notes are on the crystal's structure and ground state.", "Learned potentials relaxed some other structures of this formula and put them higher, and DFT didn't calculate them, so one may still be lower.", "DFT often gives a metal weak moments that the real one lacks, so this one's may not be real.", "We don't give the energy above the hull, which is in doubt."]}, "run_times": {"this_property": ["r²SCAN single point with electric field gradients (24 atoms, 6×6×6 k-mesh, spin-polarised): 18 min on 4 vCPUs (Intel Xeon).", "r²SCAN single point with electric field gradients on a coarser k-mesh as a check (24 atoms, 5×5×5 k-mesh, spin-polarised): 6.2 min on 4 vCPUs (Intel Xeon).", "Together these used 95 vCPU-minutes."]}}